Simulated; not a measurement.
{"formula": "LaFe4Cm3O12", "space_group": "Pm", "property": "electric field gradients and quadrupole couplings", "method": {"name": "r²SCAN+U (U = 2.5 eV on Fe)", "program": "dft", "known_error": "In our tests on 74 crystals, none a known magnet or with a U, 83 quadrupole couplings lay typically 10% from the measured ones, but small ones can be far off, and in four salts with nearly degenerate d orbitals Fe's Mössbauer splittings were mostly 1.6 to 3 times too large."}, "notes": ["The gradients are for atoms at rest. Vzz is the tensor's principal value of largest size. A coupling is the size of eQVzz/h, for the isotope's tabulated quadrupole moment Q (Stone, IAEA, INDC(NDS)-0833, 2021). A site's number counts its element's sites in the structure's order.", "Spin–orbit coupling is left out, which can move the gradients at and beside Cm. In our tests it moved some heavy elements' by next to nothing, and Bi's in Bi₂Se₃ by over half.", "The remaining notes are on the crystal's structure and ground state.", "Nearly all the compounds of Cm from which the hull is built are copies of like elements' compounds, so a missing competing phase is likelier than usual.", "In our tests on oxides, the gap in r²SCAN with a U missed measured ones by 0.5 eV on average, and was about as often too wide as too narrow.", "With spin–orbit coupling a gap in r²SCAN+U is usually too narrow, so it needn't be nearer the real one than the gap without.", "r²SCAN+U can choose the wrong magnetic order, or give one to a crystal that really has none."], "caution": "Some of these results are doubtful; see the notes after them.", "values": {"sites": {"La": {"Vzz_1e21_V_per_m2": -11.5, "asymmetry": 0.34, "Vzz_axis": "at 49° to its shortest bond (to O)", "isotope": "139La", "quadrupole_coupling_size_MHz": 57.2, "highest_NQR_line_MHz": 12.1}, "Fe1": {"Vzz_1e21_V_per_m2": 0.52, "asymmetry": 0.53}, "Fe2": {"Vzz_1e21_V_per_m2": -1.11, "asymmetry": 0.98}, "Cm1": {"Vzz_1e21_V_per_m2": null}, "Cm2": {"Vzz_1e21_V_per_m2": null}, "Cm3": {"Vzz_1e21_V_per_m2": null}, "O1": {"Vzz_1e21_V_per_m2": 3.93, "asymmetry": 0.15, "isotope": "17O", "quadrupole_coupling_size_MHz": 2.43, "highest_NQR_line_MHz": 0.726}, "O2": {"Vzz_1e21_V_per_m2": 4.34, "asymmetry": 0.27, "isotope": "17O", "quadrupole_coupling_size_MHz": 2.69, "highest_NQR_line_MHz": 0.795}, "O3": {"Vzz_1e21_V_per_m2": 3.86, "asymmetry": 0.21, "isotope": "17O", "quadrupole_coupling_size_MHz": 2.39, "highest_NQR_line_MHz": 0.71}, "O4": {"Vzz_1e21_V_per_m2": 3.87, "asymmetry": 0.28, "isotope": "17O", "quadrupole_coupling_size_MHz": 2.39, "highest_NQR_line_MHz": 0.707}, "O5": {"Vzz_1e21_V_per_m2": 3.81, "asymmetry": 0.5, "isotope": "17O", "quadrupole_coupling_size_MHz": 2.36, "highest_NQR_line_MHz": 0.676}, "O6": {"Vzz_1e21_V_per_m2": 3.73, "asymmetry": 0.49, "isotope": "17O", "quadrupole_coupling_size_MHz": 2.31, "highest_NQR_line_MHz": 0.664}, "O7": {"Vzz_1e21_V_per_m2": 3.86, "asymmetry": 0.44, "isotope": "17O", "quadrupole_coupling_size_MHz": 2.39, "highest_NQR_line_MHz": 0.693}, "O8": {"Vzz_1e21_V_per_m2": 3.99, "asymmetry": 0.86, "isotope": "17O", "quadrupole_coupling_size_MHz": 2.47, "highest_NQR_line_MHz": 0.668}}}, "structure": {"cell": {"a": 5.457, "b": 7.793, "c": 5.619, "beta": 90.14}, "sites": [["La", "1a", 0.0027, 0, 0.0074], ["Fe", "2c", 0.0107, 0.2515, 0.5532], ["Fe", "2c", 0.5135, 0.2521, 0.0508], ["Cm", "1a", 0.5258, 0, 0.4982], ["Cm", "1b", 0.0267, 0.5, 0.1078], ["Cm", "1b", 0.4987, 0.5, 0.6043], ["O", "1a", 0.1057, 0, 0.5708], ["O", "1a", 0.4338, 0, 0.0783], ["O", "1b", 0.6075, 0.5, 0.0213], ["O", "1b", 0.9181, 0.5, 0.5254], ["O", "2c", 0.2162, 0.3004, 0.8465], ["O", "2c", 0.3043, 0.3003, 0.3438], ["O", "2c", 0.7131, 0.2027, 0.7532], ["O", "2c", 0.8035, 0.2063, 0.2606]], "relaxed_in": "r²SCAN+U (U = 2.5 eV on Fe)", "starting_structure": "a guess, made by putting other elements into another crystal's structure, with its cell estimated from like compounds, by learned potentials and a fit to DFT's volumes"}, "ground_state": {"method": "r²SCAN+U", "program": "dft", "energy_above_hull_meV_per_atom": 3, "magnetic_order": "ferrimagnetic"}, "notes_on_the_results": {"notes": ["In 10²¹ V/m², Vzz comes out as −30.8 (asymmetry 0.10) at Cm1, −27.3 (asymmetry 0.09) at Cm2 and −30.6 (asymmetry 0.08) at Cm3. That isn't given as a value, since the f shell may be partly filled, and this calculation can't be relied on for which of its orbitals are filled.", "The gradients are those of the magnetic state, whose order, uneven filling of the orbitals or slight distortion can give a site a gradient or an asymmetry that the structure's symmetry forbids. Where it makes a site's atoms differ, the largest is given. Vzz runs from +0.50 to +0.52 at Fe1 and from −1.11 to +1.10 at Fe2. An NQR line leaves out the hyperfine field of that order, which would split it.", "Where the asymmetry is near 1, Vzz's sign and axis say little."]}, "run_times": {"this_property": ["r²SCAN+U single point with electric field gradients (20 atoms, 168 k-points, spin-polarised): 67 s on 16 vCPUs (AMD EPYC)."]}}